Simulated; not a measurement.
{"formula": "Ba2PdAg3Sn4", "space_group": "P-4m2", "property": "Bader charges", "method": {"name": "r²SCAN, with Bader's analysis of the density", "program": "our DFT code", "known_error": "In our tests on over 100 crystals, our DFT code's and VASP's mean charges of an element differed by 0.01 e in the median, and by about 0.3 e at most, in perchlorates, where our DFT code's match a calculation with all the electrons."}, "notes": ["Sites are numbered by element in the order of the structure's list, and are given only where an element's atoms differ by 0.05 e or more.", "A Bader charge is not an oxidation state: in a salt it's usually smaller, and in an alloy it also counts how the atoms share the space.", "Our own script averages the atoms' charges, and gives any maximum of the density on a bond between two like atoms of a non-metal or metalloid to those atoms.", "Electrons between the atoms, as in an electride, count as an atom's unless the density has a maximum there.", "The values leave out spin–orbit coupling."], "values": {"mean_charges_e": {"Ba": 1.29, "Pd": -0.73, "Ag": -0.52, "Sn": -0.08}, "charges_of_unlike_sites_e": {"Ag1": -0.45, "Ag2": -0.55, "Sn1": -0.12, "Sn2": -0.13, "Sn3": -0.03}, "mean_basin_volumes_Å3": {"Ba": 27.7, "Pd": 24.4, "Ag": 24.4, "Sn": 27.6}}, "structure": {"cell": {"a": 4.823, "c": 11.322}, "sites": [["Ba", "2g", 0, 0.5, 0.243], ["Pd", "1a", 0, 0, 0], ["Ag", "1b", 0.5, 0.5, 0], ["Ag", "2g", 0, 0.5, 0.6376], ["Sn", "1c", 0.5, 0.5, 0.5], ["Sn", "1d", 0, 0, 0.5], ["Sn", "2g", 0, 0.5, 0.8851]], "relaxed_in": "r²SCAN", "starting_structure": "a calculated one from the Alexandria database"}, "ground_state": {"method": "r²SCAN", "program": "our DFT code", "energy_above_hull_meV_per_atom": 38, "magnetic_order": "none"}, "run_times": {"this_property": ["Our DFT code, r²SCAN single point with Bader charges (10 atoms, 300 k-points): 41 s on 4 vCPUs (AMD EPYC)."]}}